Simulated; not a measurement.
{"formula": "YbOs2P2", "space_group": "I4/mmm", "property": "optical response and colour of a metal", "method": {"name": "r²SCAN", "program": "dft", "known_error": "In our tests on 21 metals, its reflectance near 633 nm missed the measured one by 4 percentage points in the median, but by 19 to 28 in copper, TiN and AuAl₂, and in an earlier test by 38 in VN."}, "notes": ["The spectrum is that of independent particles, without local fields or spin–orbit coupling. The free electrons' damping isn't calculated, but taken as 0.1 eV. The transitions between bands are smeared by 0.1 eV, and their lifetimes, which would smooth peaks and dips, are left out.", "A reflectance is a flat surface's at normal incidence, and the colour is that of its mirror reflection in daylight. They and ε are means over polarisations. The film is free-standing and has that mean ε, and the sunlight is AM1.5G. The sphere is far smaller than the wavelength, and a value for a range is a mean over photon energy. The dip is the lowest clear local minimum from 390 to 750 nm, and its place is only rough.", "Correlation, which makes the electrons of a narrow f band heavier, is left out, so the real plasma energies are probably lower. r²SCAN misplaces the f levels of Yb, so the transitions from or to them are unreliable.", "The lowest plasmon is taken as the first energy at which ε₁ rises through zero with an ε₂ under 2, or under 5 if that zero is sharp. The strongest peak of energy loss can lie far higher. Over 8 eV ε₁ often grazes zero, so the plasmon can be many eV wide, and another zero could have counted. Its energy hasn't been tested against measurement.", "The remaining notes are on the crystal's structure and ground state.", "r²SCAN binds trivalent Yb too weakly, by about 0.6 eV for each Yb atom beyond its usual error, and divalent YbCl₂ by 0.4, in our tests against measurement. It also puts Yb's filled 4f levels too high, which narrows the gap of a compound of divalent Yb or closes it."], "caution": "The crystal's structure or ground state is in some doubt; see the notes after the results.", "values": {"unscreened_plasma_energy_of_free_electrons_eV": 3.82, "least_unscreened_plasma_energy_over_polarisations_eV": 3.36, "polarisation_of_plasmon_and_onset": "along c", "lowest_plasmon_eV": 21.02, "interband_onset_eV": null, "reflectance_percent": {"450 nm": 43, "550 nm": 39, "633 nm": 40, "650 nm": 41}, "permittivity_at_633_nm": {"ε1": 4.1, "ε2": 11}, "dip_in_reflectance": {"wavelength_nm": 580, "reflectance_percent": 38}, "interband_ε2": {"0.5 eV": 28, "0.75 eV": 39, "1 eV": 27, "1.25 eV": 18, "1.5 eV": 16, "2 eV": 11, "3 eV": 12, "5 eV": 9.8}, "colour_CIELAB": {"L*": 69, "a*": 0, "b*": -3, "C*": 3}, "sunlight_absorbed_by_an_opaque_piece_percent": 51, "daylight_through_a_10_nm_film_percent": 38, "width_of_hyperbolic_range_eV": 0.0, "absorption_of_a_small_sphere_in_water_um2_per_um3": {"400 to 700 nm": 14, "700 to 1350 nm": 7.3}, "mean_interband_ε2_from_800_to_2500_nm": 26}, "structure": {"cell": {"a": 4.07, "c": 9.493}, "sites": [["Yb", "2a", 0, 0, 0], ["Os", "4d", 0, 0.5, 0.25], ["P", "4e", 0, 0, 0.3723]], "relaxed_in": "r²SCAN", "starting_structure": "a calculated one from the Open Quantum Materials Database"}, "ground_state": {"method": "r²SCAN", "program": "dft", "energy_above_hull_meV_per_atom": 0, "magnetic_order": "none"}, "notes_on_the_results": {"notes": ["The free electrons' plasma energy is 3.82 eV (3.4 across c and 4.6 along c). The plasmon is given for light polarised along c, where the crystal conducts best. That polarisation's ε₁ first rises through zero at 1.88 eV, but with an ε₂ of 12 that is too damped to count as a plasmon. The lowest zero that is sharp, or has little loss, is the plasmon at 21.02 eV.", "Up to 8 eV, the mean ε₂ of the transitions between bands has local peaks of 39 at 0.8 eV, 14 at 2.8 eV and 12 at 6.2 eV. For light polarised along c, the ε₂ of the transitions between bands is already over 1 at 0.3 eV, the lowest energy that is looked at, so no onset is given. A clear window, in which it stays under 1 just above the plasmon, is looked for only where the plasmon lies under 5 eV.", "At 633 nm, depending on the polarisation, it reflects 38% across c and 44% along c, a contrast of 5 points by the unrounded values.", "The absorption of a small sphere of it in water has no strong, clear peak between 0.5 and 5 eV, but rises to 34 μm² per μm³ by 5 eV. The sphere's plasmon needs ε₁ near −3.5 and a small ε₂.", "From 6.21 eV to 7.01 eV, ε₁ is negative for one polarisation and positive for another, and that is the widest of several such stretches. But to count as hyperbolic it has to be larger in size than ε₂ in both, and no such range is 0.05 eV wide. Within that stretch it comes nearest at 6.60 eV, where ε is −1.5 + 8.6i across c and 3.4 + 10i along c.", "The remaining notes are on the crystal's structure and ground state.", "Spin–orbit coupling takes the ground state's density of states at the Fermi level from 0.46 to 0.72 per eV per atom. So large a change may come from a sharp peak, and is then unreliable."]}, "run_times": {"this_property": ["r²SCAN single point with independent-particle optics (5 atoms, 864 k-points, 74 bands, k·p interpolation between the k-points): 33 s on 4 vCPUs (AMD EPYC)."]}}